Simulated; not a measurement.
{"series": "Ti on In's site in different crystals", "what_changes": "the host, in order of its band gap", "about": "These values are gathered from the members' own records, and the series may have further members that aren't given here. A pair of members is compared in the methods that have both. The methods disagree on it if two put it in opposite orders, each by more than any stated margin, and it's otherwise too close to tell if one is within that margin. Signs are counted likewise. A percentage is null where the mean size is within the margin. Agreement between methods doesn't show that they're right.", "quantities": [{"quantity": "the donor level, at which it stops being positive, in eV below the conduction-band bottom", "methods_and_checks": ["Each member is one guest atom in a supercell at one k-point, corrected for the cell's size, and usually by a larger cell in r²SCAN, which in narrow gaps has four. With VASP its structures were searched for in PBEsol and relaxed in r²SCAN, with rVV10 where that is named. The hybrids HSE06 and DD-RSH-CAM, in our DFT code, start mainly from those and from each other's, and r²SCAN's levels are set against HSE06's band edges, so the three aren't independent. Spin–orbit coupling is left out. Where an element has several sites, members may be on different ones. A value that isn't settled is left out, and the members' own records have further doubts. On 104 measured levels r²SCAN was 14% of the gap off on average, which passed our mark. It missed on 3d metals on a site and in Ge. On 105 measured levels HSE06 was 13% of the gap off on average, which passed our mark. It missed on 3d metals on a site, on interstitials and in Ge. On 98 measured levels DD-RSH-CAM was 16% of the gap off on average, which passed our mark. It missed on 3d metals on a site, on interstitials, in Ge, on single acceptors, on interstitial hydrogen and on 3d metals. The tests of the method as it's run here weren't blind: the calculation, and our rules for which values count, were refined after results on those cases had been seen, though nothing was fitted to them. In earlier blind tests against measurement, all three passed our mark on hydrogen and missed it on single donors, and r²SCAN passed it on 3d metals and missed it on single acceptors. A level in the gap is never negative, so the tally of signs says nothing here."], "members": [{"member": "InN (P6_3mc)", "note": "A hydrogen-like model gives it in each method.", "r²SCAN": 0.01, "HSE06": 0.0, "DD-RSH-CAM": 0.0}, {"member": "InSb (F-43m)", "note": "None was found in HSE06 and DD-RSH-CAM.", "r²SCAN+rVV10": 0.09}, {"member": "InAs (F-43m)", "note": "A hydrogen-like model gives it in r²SCAN+rVV10.", "r²SCAN+rVV10": 0.0, "HSE06": 0.13, "DD-RSH-CAM": 0.41}, {"member": "In3AlAs4 (P-43m)", "r²SCAN+rVV10": 0.33, "HSE06": 0.67, "DD-RSH-CAM": 0.98}, {"member": "InP (F-43m)", "r²SCAN+rVV10": 0.54, "HSE06": 0.85, "DD-RSH-CAM": 1.01}, {"member": "ZnInGaO4 (R3m)", "note": "A hydrogen-like model gives it in HSE06. It rests on a trapped carrier's orbital in r²SCAN.", "r²SCAN": 0.2, "HSE06": 0.03, "DD-RSH-CAM": 0.6}, {"member": "InAl3As4 (P-43m)", "r²SCAN": 1.23, "HSE06": 1.59, "DD-RSH-CAM": 1.87}, {"member": "InAlP2 (P-4m2)", "r²SCAN": 1.31, "HSE06": 1.64, "DD-RSH-CAM": 1.88}, {"member": "InAl3P4 (P-43m)", "r²SCAN": 1.18, "HSE06": 1.52, "DD-RSH-CAM": 1.77}, {"member": "InAl7N8 (Cm)", "note": "It isn't settled in r²SCAN.", "HSE06": 0.97, "DD-RSH-CAM": 1.33}], "agreement": {"margin": 0.05, "all methods": {"on_each_member's_sign": {"agree": 6, "disagree": 0, "too_close_to_tell": 3}, "on_each_pair's_order": {"agree": 31, "disagree": 1, "too_close_to_tell": 4}}, "DD-RSH-CAM against HSE06": {"on_each_member's_sign": {"agree": 7, "disagree": 0, "too_close_to_tell": 2}, "on_each_pair's_order": {"agree": 32, "disagree": 1, "too_close_to_tell": 3}, "mean_difference": 0.272, "mean_absolute_difference_as_percent_of_the_mean_size": 33.1, "mean_absolute_difference_in_changes_between_members_as_percent_of_their_mean_size": 21.3}, "r²SCAN against HSE06": {"on_each_member's_sign": {"agree": 3, "disagree": 0, "too_close_to_tell": 2}, "on_each_pair's_order": {"agree": 7, "disagree": 0, "too_close_to_tell": 3}, "mean_difference": -0.17, "mean_absolute_difference_as_percent_of_the_mean_size": 25.3, "mean_absolute_difference_in_changes_between_members_as_percent_of_their_mean_size": 29.1}, "r²SCAN+rVV10 against HSE06": {"on_each_member's_sign": {"agree": 2, "disagree": 0, "too_close_to_tell": 1}, "on_each_pair's_order": {"agree": 3, "disagree": 0}, "mean_difference": -0.26, "mean_absolute_difference_as_percent_of_the_mean_size": 47.3, "mean_absolute_difference_in_changes_between_members_as_percent_of_their_mean_size": 29.2}}}, {"quantity": "the acceptor level, at which it turns negative, in eV above the valence-band top", "methods_and_checks": ["Each member is one guest atom in a supercell at one k-point, corrected for the cell's size, and usually by a larger cell in r²SCAN, which in narrow gaps has four. With VASP its structures were searched for in PBEsol and relaxed in r²SCAN, with rVV10 where that is named. The hybrids HSE06 and DD-RSH-CAM, in our DFT code, start mainly from those and from each other's, and r²SCAN's levels are set against HSE06's band edges, so the three aren't independent. Spin–orbit coupling is left out. Where an element has several sites, members may be on different ones. A value that isn't settled is left out, and the members' own records have further doubts. On 104 measured levels r²SCAN was 14% of the gap off on average, which passed our mark. It missed on 3d metals on a site and in Ge. On 105 measured levels HSE06 was 13% of the gap off on average, which passed our mark. It missed on 3d metals on a site, on interstitials and in Ge. On 98 measured levels DD-RSH-CAM was 16% of the gap off on average, which passed our mark. It missed on 3d metals on a site, on interstitials, in Ge, on single acceptors, on interstitial hydrogen and on 3d metals. The tests of the method as it's run here weren't blind: the calculation, and our rules for which values count, were refined after results on those cases had been seen, though nothing was fitted to them. In earlier blind tests against measurement, all three passed our mark on hydrogen and missed it on single donors, and r²SCAN passed it on 3d metals and missed it on single acceptors. A level in the gap is never negative, so the tally of signs says nothing here."], "members": [{"member": "InN (P6_3mc)", "note": "None is counted, though there may be one, in each method."}, {"member": "InSb (F-43m)", "note": "None was found in r²SCAN+rVV10 and HSE06.", "DD-RSH-CAM": 0.41}, {"member": "InAs (F-43m)", "note": "None was found in each method."}, {"member": "In3AlAs4 (P-43m)", "note": "None was found in each method."}, {"member": "InP (F-43m)", "note": "None was found in each method."}, {"member": "ZnInGaO4 (R3m)", "note": "None is counted, though there may be one, in each method."}, {"member": "InAl3As4 (P-43m)", "r²SCAN": 1.66, "HSE06": 1.57, "DD-RSH-CAM": 1.52}, {"member": "InAlP2 (P-4m2)", "r²SCAN": 1.85, "HSE06": 1.79, "DD-RSH-CAM": 1.82}, {"member": "InAl3P4 (P-43m)", "r²SCAN": 2.05, "HSE06": 1.96, "DD-RSH-CAM": 1.98}, {"member": "InAl7N8 (Cm)", "note": "None is counted, though there may be one, in each method."}], "agreement": {"margin": 0.05, "all methods": {"on_each_member's_sign": {"agree": 3, "disagree": 0}, "on_each_pair's_order": {"agree": 3, "disagree": 0}}, "r²SCAN against DD-RSH-CAM": {"on_each_member's_sign": {"agree": 3, "disagree": 0}, "on_each_pair's_order": {"agree": 3, "disagree": 0}, "mean_difference": 0.08, "mean_absolute_difference_as_percent_of_the_mean_size": 4.5, "mean_absolute_difference_in_changes_between_members_as_percent_of_their_mean_size": 23.9}, "HSE06 against DD-RSH-CAM": {"on_each_member's_sign": {"agree": 3, "disagree": 0}, "on_each_pair's_order": {"agree": 3, "disagree": 0}, "mean_difference": 0.0, "mean_absolute_difference_as_percent_of_the_mean_size": 1.9, "mean_absolute_difference_in_changes_between_members_as_percent_of_their_mean_size": 17.4}}}, {"quantity": "formation energy from the elements at 0 K, with the Fermi level in mid-gap, in eV", "methods_and_checks": ["The guest comes from its element at 0 K, and any atom that it replaces returns to its own, so no compound limits their chemical potentials. The Fermi level is in the middle of HSE06's gap, and each method has its own lowest charge there. The elements have r²SCAN's structures and magnetic orders in each method, but for weak moments and moves worth under 0.05 eV, and any change that r²SCAN found in a larger supercell is added in each. Unless it's noted otherwise, the r²SCAN and rev-vdW-DF2 values are VASP's, shifted by our DFT code's difference from it on single points in r²SCAN. The HSE06 value comes from the same code and supercells as its levels, with no dispersion forces. The rev-vdW-DF2 value comes from single points in VASP on r²SCAN's structures and spins, at each charge within 0.5 eV of the lowest in r²SCAN. HSE06's and rev-vdW-DF2's formation energies haven't been checked against measurements."], "members": [{"member": "InN (P6_3mc)", "note": "HSE06's value rests on elemental Ti, and a hybrid is poorly suited to a metal with partly filled d bands.", "r²SCAN": -4.6, "HSE06": -4.7, "rev-vdW-DF2": -4.55}, {"member": "InSb (F-43m)", "note": "The charge in mid-gap is +1 in r²SCAN+rVV10, 0 in HSE06, +1 in rev-vdW-DF2. HSE06's value rests on elemental Ti, and a hybrid is poorly suited to a metal with partly filled d bands.", "r²SCAN+rVV10": 0.68, "HSE06": 0.53, "rev-vdW-DF2": 0.56}, {"member": "InAs (F-43m)", "note": "HSE06's value rests on elemental Ti, and a hybrid is poorly suited to a metal with partly filled d bands.", "r²SCAN+rVV10": -0.24, "HSE06": -0.2, "rev-vdW-DF2": -0.37}, {"member": "In3AlAs4 (P-43m)", "note": "The charge in mid-gap is +1 in r²SCAN+rVV10, 0 in HSE06, +1 in rev-vdW-DF2. HSE06's value rests on elemental Ti, and a hybrid is poorly suited to a metal with partly filled d bands.", "r²SCAN+rVV10": -0.05, "HSE06": -0.18, "rev-vdW-DF2": -0.17}, {"member": "InP (F-43m)", "note": "The charge in mid-gap is +1 in r²SCAN+rVV10, 0 in HSE06, +1 in rev-vdW-DF2. HSE06's value rests on elemental Ti, and a hybrid is poorly suited to a metal with partly filled d bands.", "r²SCAN+rVV10": -0.27, "HSE06": -0.39, "rev-vdW-DF2": -0.36}, {"member": "ZnInGaO4 (R3m)", "note": "HSE06's value rests on elemental Ti, and a hybrid is poorly suited to a metal with partly filled d bands.", "r²SCAN": -4.61, "HSE06": -4.89, "rev-vdW-DF2": -4.72}, {"member": "InAl3As4 (P-43m)", "note": "The charge in mid-gap is 0 in r²SCAN, 0 in HSE06, +1 in rev-vdW-DF2. HSE06's value rests on elemental Ti, and a hybrid is poorly suited to a metal with partly filled d bands.", "r²SCAN": 0.3, "HSE06": 0.03, "rev-vdW-DF2": 0.4}, {"member": "InAlP2 (P-4m2)", "note": "HSE06's value rests on elemental Ti, and a hybrid is poorly suited to a metal with partly filled d bands.", "r²SCAN": -0.1, "HSE06": -0.39, "rev-vdW-DF2": -0.02}, {"member": "InAl3P4 (P-43m)", "note": "The charge in mid-gap is +1 in r²SCAN, 0 in HSE06, +1 in rev-vdW-DF2. HSE06's value rests on elemental Ti, and a hybrid is poorly suited to a metal with partly filled d bands.", "r²SCAN": 0.07, "HSE06": -0.23, "rev-vdW-DF2": 0.04}, {"member": "InAl7N8 (Cm)", "note": "HSE06's value rests on elemental Ti, and a hybrid is poorly suited to a metal with partly filled d bands.", "r²SCAN": -3.82, "HSE06": -3.93, "rev-vdW-DF2": -3.8}], "agreement": {"margin": 0.1, "all methods": {"on_each_member's_sign": {"agree": 6, "disagree": 0, "too_close_to_tell": 4}, "on_each_pair's_order": {"agree": 36, "disagree": 2, "too_close_to_tell": 7}}, "rev-vdW-DF2 against HSE06": {"on_each_member's_sign": {"agree": 7, "disagree": 0, "too_close_to_tell": 3}, "on_each_pair's_order": {"agree": 37, "disagree": 2, "too_close_to_tell": 6}, "mean_difference": 0.136, "mean_absolute_difference_as_percent_of_the_mean_size": 11.0, "mean_absolute_difference_in_changes_between_members_as_percent_of_their_mean_size": 8.9}, "r²SCAN against HSE06": {"on_each_member's_sign": {"agree": 3, "disagree": 0, "too_close_to_tell": 3}, "on_each_pair's_order": {"agree": 14, "disagree": 0, "too_close_to_tell": 1}, "mean_difference": 0.225, "mean_absolute_difference_as_percent_of_the_mean_size": 9.5, "mean_absolute_difference_in_changes_between_members_as_percent_of_their_mean_size": 3.7}, "r²SCAN+rVV10 against HSE06": {"on_each_member's_sign": {"agree": 3, "disagree": 0, "too_close_to_tell": 1}, "on_each_pair's_order": {"agree": 4, "disagree": 0, "too_close_to_tell": 2}, "mean_difference": 0.09, "mean_absolute_difference_as_percent_of_the_mean_size": 33.8, "mean_absolute_difference_in_changes_between_members_as_percent_of_their_mean_size": 20.9}}}]}